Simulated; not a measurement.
{"material": "Si₀.₀₃₁₂₅Ge₀.₉₆₈₇₅/Si₀.₁₅₆₂₅Ge₀.₈₄₃₇₅ on Si₀.₀₃₁₂₅Ge₀.₉₆₈₇₅(001)", "family": "junctions of silicon, germanium and tin", "design": {"substrate": "Si0.03125Ge0.96875", "face": "001", "first": "Si0.03125Ge0.96875", "second": "Si0.15625Ge0.84375"}, "junction": "Si₀.₀₃₁₂₅Ge₀.₉₆₈₇₅/Si₀.₁₅₆₂₅Ge₀.₈₄₃₇₅ on Si₀.₀₃₁₂₅Ge₀.₉₆₈₇₅(001)", "substrate": "Si0.03125Ge0.96875", "face": "001", "method": "VASP. Each layer is strained to the substrate's lattice and relaxed in r²SCAN+rVV10. Its band edges are HSE06's, plus the shift that spin–orbit coupling gives the valence edge in r²SCAN. A superlattice of the two, relaxed in r²SCAN, lines them up. An alloy's conduction edge is the centre of its lowest unfolded valley. Its valence edge comes from the centre of its cell's three top levels, split again by the standard three-band formula, with its parents' calculated splitting under this strain and the cell's own strength of spin–orbit coupling.", "check_against_measurements": {"summary": "Against 19 measured junctions on (001), the barrier for holes missed by 0.10 eV on average, which passed narrowly. Most were measured by only one laboratory each, 17 have pure silicon as one side, and only three differ in tin, by up to 10%. The four barriers for electrons all join silicon to alloys with at most 35% germanium, so those in germanium-rich or tin alloys are unchecked, as are junctions of germanium with its tin alloys, the (110) face and the gaps.", "properties": {"barrier for holes": {"bar": "met", "least_change_taken_as_resolved": "0.2 eV"}, "barrier for electrons": {"bar": "missed, with only four measured junctions against the six needed, though those were 0.05 eV off on average", "least_change_taken_as_resolved": "0.2 eV"}}}, "limits": "The atoms are at rest and the interfaces abrupt. Each layer is taken as coherent and uniform, whether or not it could be grown so. This method's gaps are mostly too small, by up to about 0.3 eV in cubic III–V compounds, 0.5 in cubic II–VI ones and 0.9 in ZnO, so it can close a narrow gap that is really open. Against the centre of the top levels in cells of 256 atoms, in r²SCAN without spin–orbit coupling, an alloy's valence edge was mostly within 0.04 eV, but up to 0.12 too low in alloys of very unlike anions, whose highest, partly localised level lay up to 0.18 above it. The small cell also mixes the valleys, so the conduction edge can lie 0.3 eV above the cell's lowest level, and is then uncertain by about 0.1.", "definition": "A barrier is the step in energy that a carrier meets in passing from the first layer into the second, as the mean of the superlattice's two interfaces. For electrons it is the second layer's conduction edge less the first's, and for holes the first layer's valence edge less the second's.", "barriers_eV": {"HSE06": {"electrons": 0.03, "holes": 0.053}, "HSE06 with spin–orbit coupling": {"electrons": 0.03, "holes": 0.08}}, "alignment_as_calculated": "of type I, with both carriers in the first layer, though its smaller barrier is near enough to zero for the method's error to change the type", "first_layer": {"material": "Si0.03125Ge0.96875", "cell": "one special quasirandom structure of 32 atoms", "unstrained_a_by_Vegards_law_A": 5.643, "mean_strain_in_plane_percent": 0.0, "strain_along_growth_axis_percent": -0.01, "mean_tensile_stress_in_plane_GPa": -0.0, "mean_bond_lengths_A": {"Ge–Ge": 2.446, "Si–Ge": 2.408}, "band_gap_eV": {"HSE06": 0.839, "HSE06 with spin–orbit coupling": 0.746}, "HSE06_valleys_above_conduction_edge_eV": {"L": [0.0, 0.0, 0.0, 0.0], "Γ": [0.15], "Δ": [0.21, 0.21, 0.2], "X": [0.38, 0.38, 0.37]}, "splitting_of_top_two_valence_bands_from_its_parents_under_this_strain_eV": 0.0, "small_cells_own_highest_level_above_the_valence_edge_eV": 0.0, "structure_before_relaxing": {"cell_A": [[7.98, 0.0, 0.0], [0.0, 7.98, 0.0], [0.0, 0.0, 11.286]], "symbols": ["Si", "Ge", "Ge", "Ge", "Ge", "Ge", "Ge", "Ge", "Ge", "Ge", "Ge", "Ge", "Ge", "Ge", "Ge", "Ge", "Ge", "Ge", "Ge", "Ge", "Ge", "Ge", "Ge", "Ge", "Ge", "Ge", "Ge", "Ge", "Ge", "Ge", "Ge", "Ge"], "positions_A": [[0.0, 0.0, 0.705], [1.995, 0.0, 2.116], [1.995, 1.995, 3.527], [0.0, 1.995, 4.938], [0.0, 0.0, 6.348], [1.995, 0.0, 7.759], [1.995, 1.995, 9.17], [0.0, 1.995, 10.581], [0.0, 3.99, 0.705], [1.995, 3.99, 2.116], [1.995, 5.985, 3.527], [0.0, 5.985, 4.938], [0.0, 3.99, 6.348], [1.995, 3.99, 7.759], [1.995, 5.985, 9.17], [0.0, 5.985, 10.581], [3.99, 0.0, 0.705], [5.985, 0.0, 2.116], [5.985, 1.995, 3.527], [3.99, 1.995, 4.938], [3.99, 0.0, 6.348], [5.985, 0.0, 7.759], [5.985, 1.995, 9.17], [3.99, 1.995, 10.581], [3.99, 3.99, 0.705], [5.985, 3.99, 2.116], [5.985, 5.985, 3.527], [3.99, 5.985, 4.938], [3.99, 3.99, 6.348], [5.985, 3.99, 7.759], [5.985, 5.985, 9.17], [3.99, 5.985, 10.581]]}, "structure_after_relaxing": {"cell_A": [[7.98, 0.0, 0.0], [0.0, 7.98, 0.0], [0.0, 0.0, 11.285]], "symbols": ["Si", "Ge", "Ge", "Ge", "Ge", "Ge", "Ge", "Ge", "Ge", "Ge", "Ge", "Ge", "Ge", "Ge", "Ge", "Ge", "Ge", "Ge", "Ge", "Ge", "Ge", "Ge", "Ge", "Ge", "Ge", "Ge", "Ge", "Ge", "Ge", "Ge", "Ge", "Ge"], "positions_A": [[0.0, -0.0, 0.706], [1.967, -0.0, 2.095], [1.991, 1.991, 3.522], [-0.0, 1.995, 4.938], [0.0, 0.0, 6.348], [1.995, 0.0, 7.758], [1.99, 1.991, 9.174], [-0.0, 1.967, 10.602], [0.0, 3.99, 0.707], [1.995, 3.99, 2.118], [1.991, 5.99, 3.522], [-0.0, 5.986, 4.938], [0.0, 3.99, 6.347], [1.989, 3.99, 7.764], [1.99, 5.99, 9.174], [0.0, 6.013, 10.602], [3.99, -0.0, 0.705], [6.013, 0.0, 2.095], [5.99, 1.991, 3.522], [3.99, 1.989, 4.932], [3.99, 0.0, 6.349], [5.985, -0.0, 7.758], [5.99, 1.991, 9.174], [3.99, 1.995, 10.578], [3.99, 3.99, 0.706], [5.986, 3.99, 2.118], [5.99, 5.99, 3.522], [3.99, 5.991, 4.932], [3.99, 3.99, 6.348], [5.991, 3.99, 7.764], [5.99, 5.99, 9.174], [3.99, 5.986, 10.578]]}}, "second_layer": {"material": "Si0.15625Ge0.84375", "cell": "one special quasirandom structure of 32 atoms", "unstrained_a_by_Vegards_law_A": 5.616, "mean_strain_in_plane_percent": 0.48, "strain_along_growth_axis_percent": -0.47, "mean_tensile_stress_in_plane_GPa": 0.8, "mean_bond_lengths_A": {"Ge–Ge": 2.448, "Si–Ge": 2.409, "Si–Si": 2.371}, "band_gap_eV": {"HSE06": 0.922, "HSE06 with spin–orbit coupling": 0.856}, "HSE06_valleys_above_conduction_edge_eV": {"L": [0.0, 0.01, 0.0, 0.01], "Δ": [0.11, 0.11, 0.01], "X": [0.22, 0.25, 0.15], "Γ": [0.36]}, "splitting_of_top_two_valence_bands_from_its_parents_under_this_strain_eV": 0.045, "small_cells_own_highest_level_above_the_valence_edge_eV": 0.001, "structure_before_relaxing": {"cell_A": [[7.98, 0.0, 0.0], [0.0, 7.98, 0.0], [0.0, 0.0, 11.181]], "symbols": ["Si", "Ge", "Ge", "Ge", "Si", "Ge", "Ge", "Ge", "Ge", "Ge", "Ge", "Ge", "Si", "Ge", "Ge", "Ge", "Ge", "Ge", "Si", "Si", "Ge", "Ge", "Ge", "Ge", "Ge", "Ge", "Ge", "Ge", "Ge", "Ge", "Ge", "Ge"], "positions_A": [[0.0, 0.0, 0.699], [1.995, 0.0, 2.097], [1.995, 1.995, 3.494], [0.0, 1.995, 4.892], [0.0, 0.0, 6.29], [1.995, 0.0, 7.687], [1.995, 1.995, 9.085], [0.0, 1.995, 10.483], [0.0, 3.99, 0.699], [1.995, 3.99, 2.097], [1.995, 5.985, 3.494], [0.0, 5.985, 4.892], [0.0, 3.99, 6.29], [1.995, 3.99, 7.687], [1.995, 5.985, 9.085], [0.0, 5.985, 10.483], [3.99, 0.0, 0.699], [5.985, 0.0, 2.097], [5.985, 1.995, 3.494], [3.99, 1.995, 4.892], [3.99, 0.0, 6.29], [5.985, 0.0, 7.687], [5.985, 1.995, 9.085], [3.99, 1.995, 10.483], [3.99, 3.99, 0.699], [5.985, 3.99, 2.097], [5.985, 5.985, 3.494], [3.99, 5.985, 4.892], [3.99, 3.99, 6.29], [5.985, 3.99, 7.687], [5.985, 5.985, 9.085], [3.99, 5.985, 10.483]]}, "structure_after_relaxing": {"cell_A": [[7.98, 0.0, 0.0], [0.0, 7.98, 0.0], [0.0, 0.0, 11.18]], "symbols": ["Si", "Ge", "Ge", "Ge", "Si", "Ge", "Ge", "Ge", "Ge", "Ge", "Ge", "Ge", "Si", "Ge", "Ge", "Ge", "Ge", "Ge", "Si", "Si", "Ge", "Ge", "Ge", "Ge", "Ge", "Ge", "Ge", "Ge", "Ge", "Ge", "Ge", "Ge"], "positions_A": [[-0.005, 0.008, 0.714], [1.968, 0.006, 2.086], [2.011, 1.99, 3.523], [-0.027, 1.995, 4.914], [-0.003, 0.005, 6.281], [1.971, 0.009, 7.65], [1.982, 1.991, 9.076], [-0.0, 1.967, 10.505], [-0.006, 3.981, 0.713], [1.994, 3.985, 2.109], [1.982, 5.99, 3.499], [-0.001, 5.985, 4.938], [-0.003, 3.985, 6.283], [1.968, 3.982, 7.657], [1.985, 5.989, 9.07], [-0.005, 6.013, 10.511], [3.994, 0.004, 0.705], [6.012, 0.032, 2.11], [5.971, 1.991, 3.522], [4.017, 1.991, 4.864], [3.995, 0.031, 6.259], [6.01, 0.004, 7.656], [5.999, 1.991, 9.076], [3.99, 1.994, 10.467], [3.994, 3.987, 0.704], [5.985, 3.959, 2.133], [5.998, 5.99, 3.5], [3.99, 5.99, 4.884], [3.996, 3.96, 6.259], [6.015, 3.986, 7.663], [5.994, 5.99, 9.071], [3.994, 5.986, 10.472]]}}, "superlattice_before_relaxing": {"cell_A": [[7.98, 0.0, 0.0], [0.0, 7.98, 0.0], [0.0, 0.0, 33.698]], "symbols": ["Si", "Ge", "Ge", "Ge", "Ge", "Ge", "Ge", "Ge", "Ge", "Ge", "Ge", "Ge", "Ge", "Ge", "Ge", "Ge", "Ge", "Ge", "Ge", "Ge", "Ge", "Ge", "Ge", "Ge", "Ge", "Ge", "Ge", "Ge", "Ge", "Ge", "Ge", "Ge", "Si", "Ge", "Ge", "Ge", "Ge", "Ge", "Ge", "Ge", "Ge", "Ge", "Ge", "Ge", "Ge", "Ge", "Ge", "Ge", "Si", "Ge", "Ge", "Ge", "Si", "Ge", "Ge", "Ge", "Ge", "Ge", "Ge", "Ge", "Si", "Ge", "Ge", "Ge", "Ge", "Ge", "Si", "Si", "Ge", "Ge", "Ge", "Ge", "Ge", "Ge", "Ge", "Ge", "Ge", "Ge", "Ge", "Ge", "Si", "Ge", "Ge", "Ge", "Ge", "Ge", "Ge", "Ge", "Ge", "Ge", "Si", "Si", "Ge", "Ge", "Ge", "Ge"], "positions_A": [[0.0, 0.0, 0.706], [1.967, 7.98, 2.095], [1.991, 1.991, 3.522], [0.0, 1.995, 4.938], [0.0, 0.0, 6.348], [1.995, 0.0, 7.758], [1.99, 1.991, 9.174], [7.98, 1.967, 10.602], [0.0, 3.99, 0.707], [1.995, 3.99, 2.118], [1.991, 5.99, 3.522], [7.98, 5.986, 4.938], [0.0, 3.99, 6.347], [1.989, 3.99, 7.764], [1.99, 5.99, 9.174], [0.0, 6.013, 10.602], [3.99, 0.0, 0.705], [6.013, 0.0, 2.095], [5.99, 1.991, 3.522], [3.99, 1.989, 4.932], [3.99, 0.0, 6.349], [5.985, 7.98, 7.758], [5.99, 1.991, 9.174], [3.99, 1.995, 10.578], [3.99, 3.99, 0.706], [5.986, 3.99, 2.118], [5.99, 5.99, 3.522], [3.99, 5.991, 4.932], [3.99, 3.99, 6.348], [5.991, 3.99, 7.764], [5.99, 5.99, 9.174], [3.99, 5.986, 10.578], [0.0, 0.0, 11.991], [1.967, 7.98, 13.38], [1.991, 1.991, 14.807], [0.0, 1.995, 16.223], [0.0, 3.99, 11.992], [1.995, 3.99, 13.403], [1.991, 5.99, 14.807], [7.98, 5.986, 16.223], [3.99, 0.0, 11.99], [6.013, 0.0, 13.38], [5.99, 1.991, 14.807], [3.99, 1.989, 16.217], [3.99, 3.99, 11.991], [5.986, 3.99, 13.403], [5.99, 5.99, 14.807], [3.99, 5.991, 16.217], [7.975, 0.008, 17.642], [1.968, 0.006, 19.014], [2.011, 1.99, 20.451], [7.953, 1.995, 21.842], [7.977, 0.005, 23.209], [1.971, 0.009, 24.578], [1.982, 1.991, 26.004], [7.98, 1.967, 27.433], [7.975, 3.981, 17.641], [1.994, 3.985, 19.037], [1.982, 5.99, 20.427], [7.98, 5.985, 21.866], [7.977, 3.985, 23.211], [1.968, 3.982, 24.585], [1.985, 5.989, 25.998], [7.975, 6.013, 27.439], [3.994, 0.004, 17.633], [6.012, 0.032, 19.038], [5.971, 1.991, 20.45], [4.017, 1.991, 21.792], [3.995, 0.031, 23.187], [6.01, 0.004, 24.584], [5.999, 1.991, 26.004], [3.99, 1.994, 27.395], [3.994, 3.987, 17.632], [5.985, 3.959, 19.061], [5.998, 5.99, 20.428], [3.99, 5.99, 21.812], [3.996, 3.96, 23.188], [6.015, 3.986, 24.591], [5.994, 5.99, 25.999], [3.994, 5.986, 27.4], [7.975, 0.008, 28.821], [1.968, 0.006, 30.194], [2.011, 1.99, 31.631], [7.953, 1.995, 33.021], [7.975, 3.981, 28.82], [1.994, 3.985, 30.217], [1.982, 5.99, 31.607], [7.98, 5.985, 33.045], [3.994, 0.004, 28.812], [6.012, 0.032, 30.218], [5.971, 1.991, 31.63], [4.017, 1.991, 32.971], [3.994, 3.987, 28.812], [5.985, 3.959, 30.241], [5.998, 5.99, 31.608], [3.99, 5.99, 32.992]]}, "superlattice_after_relaxing": {"cell_A": [[7.98, 0.0, 0.0], [0.0, 7.98, 0.0], [0.0, 0.0, 33.698]], "symbols": ["Si", "Ge", "Ge", "Ge", "Ge", "Ge", "Ge", "Ge", "Ge", "Ge", "Ge", "Ge", "Ge", "Ge", "Ge", "Ge", "Ge", "Ge", "Ge", "Ge", "Ge", "Ge", "Ge", "Ge", "Ge", "Ge", "Ge", "Ge", "Ge", "Ge", "Ge", "Ge", "Si", "Ge", "Ge", "Ge", "Ge", "Ge", "Ge", "Ge", "Ge", "Ge", "Ge", "Ge", "Ge", "Ge", "Ge", "Ge", "Si", "Ge", "Ge", "Ge", "Si", "Ge", "Ge", "Ge", "Ge", "Ge", "Ge", "Ge", "Si", "Ge", "Ge", "Ge", "Ge", "Ge", "Si", "Si", "Ge", "Ge", "Ge", "Ge", "Ge", "Ge", "Ge", "Ge", "Ge", "Ge", "Ge", "Ge", "Si", "Ge", "Ge", "Ge", "Ge", "Ge", "Ge", "Ge", "Ge", "Ge", "Si", "Si", "Ge", "Ge", "Ge", "Ge"], "positions_A": [[-0.005, 0.007, 0.715], [1.973, 7.994, 2.084], [1.993, 1.992, 3.524], [0.0, 1.997, 4.939], [0.001, -0.003, 6.345], [1.994, -0.001, 7.762], [1.99, 1.992, 9.178], [7.981, 1.968, 10.607], [-0.004, 3.983, 0.713], [2.005, 3.978, 2.102], [1.999, 5.99, 3.499], [7.984, 5.985, 4.921], [0.001, 3.994, 6.345], [1.99, 3.992, 7.767], [1.99, 5.989, 9.18], [-0.0, 6.012, 10.605], [3.997, 0.035, 0.689], [6.009, 0.006, 2.096], [5.988, 1.992, 3.526], [3.99, 1.991, 4.936], [3.989, -0.001, 6.35], [5.985, 7.979, 7.76], [5.99, 1.992, 9.178], [3.989, 1.998, 10.587], [3.997, 3.956, 0.673], [5.977, 3.985, 2.114], [5.982, 5.989, 3.514], [3.987, 5.99, 4.929], [3.989, 3.992, 6.35], [5.99, 3.992, 7.765], [5.989, 5.989, 9.18], [3.989, 5.983, 10.585], [0.0, -0.001, 11.99], [1.965, 7.976, 13.381], [1.984, 1.983, 14.808], [-0.002, 1.964, 16.236], [0.0, 3.992, 11.995], [1.986, 3.995, 13.419], [1.981, 5.997, 14.828], [7.972, 6.015, 16.263], [3.988, -0.002, 11.993], [6.014, -0.002, 13.375], [5.994, 1.983, 14.806], [3.99, 1.985, 16.206], [3.988, 3.992, 12.008], [5.993, 3.992, 13.414], [5.998, 5.997, 14.814], [3.997, 5.995, 16.219], [7.974, 0.013, 17.636], [1.965, 0.007, 19.011], [2.011, 1.991, 20.448], [7.953, 1.996, 21.84], [7.977, 0.005, 23.207], [1.971, 0.008, 24.577], [1.981, 1.992, 26.003], [7.98, 1.968, 27.435], [7.973, 3.976, 17.633], [1.995, 3.983, 19.028], [1.981, 5.988, 20.421], [7.98, 5.984, 21.862], [7.978, 3.985, 23.208], [1.967, 3.982, 24.583], [1.985, 5.989, 25.998], [7.976, 6.012, 27.441], [3.996, 0.006, 17.636], [6.014, 0.035, 19.038], [5.971, 1.991, 20.449], [4.017, 1.991, 21.789], [3.996, 0.031, 23.185], [6.011, 0.004, 24.583], [6.0, 1.992, 26.003], [3.99, 1.997, 27.393], [3.996, 3.984, 17.619], [5.983, 3.955, 19.055], [5.999, 5.988, 20.423], [3.99, 5.989, 21.806], [3.996, 3.96, 23.185], [6.016, 3.986, 24.589], [5.996, 5.988, 25.998], [3.995, 5.983, 27.398], [7.976, 0.008, 28.822], [1.973, 0.006, 30.188], [2.015, 1.983, 31.633], [7.952, 1.966, 33.012], [7.975, 3.981, 28.827], [1.995, 3.985, 30.226], [1.986, 5.997, 31.611], [7.979, 6.015, 33.039], [3.995, 0.004, 28.803], [6.008, 0.032, 30.211], [5.968, 1.984, 31.63], [4.019, 1.986, 32.979], [3.995, 3.986, 28.817], [5.985, 3.959, 30.249], [5.994, 5.997, 31.611], [3.991, 5.995, 33.004]]}, "run_times": ["r²SCAN+rVV10 relaxation of a strained layer in VASP, 2 runs (32 atoms): 1,762 to 3,196 s each on 16 vCPUs (AMD EPYC, Intel Xeon).", "r²SCAN and HSE06 levels of a strained layer in VASP, 2 runs (32 atoms): 2,294 to 2,832 s each on 16 vCPUs (AMD EPYC, Intel Xeon).", "r²SCAN levels of a strained layer, without and with spin–orbit coupling, in VASP, 2 runs (32 atoms): 723 to 1,250 s each on 16 vCPUs (AMD EPYC, Intel Xeon).", "r²SCAN relaxation of the superlattice in VASP (96 atoms): 5,981 s on 60 vCPUs (AMD EPYC)."]}